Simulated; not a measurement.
{"formula": "Ca2NiPd3Ge4", "space_group": "P-4m2", "property": "electric field gradients and quadrupole couplings", "method": {"name": "r²SCAN", "program": "our DFT code", "known_error": "In our tests on 74 crystals, 83 quadrupole couplings of various elements lay typically 10% from the measured ones, and within 25% four times in five, though small ones can be far off."}, "notes": ["The gradients are for atoms at rest. Vzz is the tensor's principal value of largest size. A coupling is the size of eQVzz/h, for the isotope's tabulated quadrupole moment Q (Stone, IAEA, INDC(NDS)-0833, 2021). A site's number counts its element's sites in the structure's order."], "caution": "Some of these results are doubtful; see the notes after them.", "structure": {"cell": {"a": 4.213, "c": 10.282}, "sites": [["Ca", "2g", 0, 0.5, 0.2468], ["Ni", "1a", 0, 0, 0], ["Pd", "1b", 0.5, 0.5, 0], ["Pd", "2g", 0, 0.5, 0.6371], ["Ge", "1c", 0.5, 0.5, 0.5], ["Ge", "1d", 0, 0, 0.5], ["Ge", "2g", 0, 0.5, 0.8797]], "relaxed_in": "r²SCAN", "starting_structure": "a calculated one from the Alexandria database"}, "values": {"sites": {"Ca": {"Vzz_1e21_V_per_m2": 0.8, "asymmetry": 0.11, "Vzz_axis": "along c", "isotope": "43Ca", "quadrupole_coupling_size_MHz": 0.787, "highest_NQR_line_MHz": 0.169}, "Ni": {"Vzz_1e21_V_per_m2": null}, "Pd1": {"Vzz_1e21_V_per_m2": 4.94, "asymmetry": 0.0, "isotope": "105Pd", "quadrupole_coupling_size_MHz": 78.9, "highest_NQR_line_MHz": 23.7}, "Pd2": {"Vzz_1e21_V_per_m2": -2.66, "asymmetry": 0.03, "isotope": "105Pd", "quadrupole_coupling_size_MHz": 42.5, "highest_NQR_line_MHz": 12.7}, "Ge1": {"Vzz_1e21_V_per_m2": -9.82, "asymmetry": 0.0, "isotope": "73Ge", "quadrupole_coupling_size_MHz": 46.5, "highest_NQR_line_MHz": 7.76}, "Ge2": {"Vzz_1e21_V_per_m2": -9.91, "asymmetry": 0.0, "isotope": "73Ge", "quadrupole_coupling_size_MHz": 47.0, "highest_NQR_line_MHz": 7.83}, "Ge3": {"Vzz_1e21_V_per_m2": 0.81, "asymmetry": 0.55, "isotope": "73Ge", "quadrupole_coupling_size_MHz": 3.83, "highest_NQR_line_MHz": 0.623}}}, "ground_state": {"method": "r²SCAN", "program": "our DFT code", "energy_above_hull_meV_per_atom": 54, "magnetic_order": "none"}, "notes_on_the_results": {"notes": ["In 10²¹ V/m², Vzz comes out as −0.18 (asymmetry 0.00) at Ni. That isn't given as a value, since it changes much with the k-points.", "The gradient at Pd1 and Pd2 is what is left of large parts that cancel. In our repeats of gradients over 0.3 × 10²¹ V/m² that passed our other checks, our DFT code's and VASP's sizes differed by over a quarter at 3 of 36 sites of Pd and 12 of 55 of Pt.", "At Pd1, Pd2, Ge1, Ge2 and Ge3, a coarser mesh of k-points may change the gradient by up to a quarter, or by 0.04 × 10²¹ V/m² where it is small."]}, "run_times": {"this_property": ["Our DFT code, r²SCAN single point with electric field gradients (10 atoms, 2,250 k-points): 43 s on 16 vCPUs (AMD EPYC).", "Our DFT code, r²SCAN single point with electric field gradients (10 atoms, 1,024 k-points): 54 s on 4 vCPUs (AMD EPYC).", "Together these used 15 vCPU-minutes."]}}